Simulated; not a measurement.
{"formula": "Rb2PdPt2S4", "space_group": "Fmmm", "property": "refractive index and optical absorption", "method": {"name": "r²SCAN+rVV10 by independent particles, moved to HSE06's gap, without excitons, local fields, phonons or spin–orbit coupling", "program": "dft", "known_error": "In our tests on 54 crystals with direct gaps over 1.2 eV, it missed the refractive index measured below the gap by 3% on average, while Abbe numbers were about a quarter too high, and absorption near the edge was often only half the measured."}, "notes": ["If p, d or f levels of Pt form a band edge, spin–orbit coupling mixes them, which can brighten a weak or forbidden transition, though not one that parity forbids, and can shrink the spread between polarisations.", "The onsets share the error of HSE06's gap. In our tests on nine compounds of Pd, Pt or Ir without moments, none an oxide, fluoride or chloride, HSE06 missed the measured gap by 0.3 eV on average, either way.", "Coordinates of k are in the reciprocal axes of the conventional cell."], "caution": "Some of these results are doubtful; see the notes after them.", "values": {"refractive_index_at_long_wavelengths": 2.54, "electronic_permittivity": 6.44, "refractive_index_at_589_nm": 2.8, "refractive_index_at_589_nm_by_polarisation": {"along a": 2.74, "along b": 2.91, "along c": 2.76}, "birefringence_at_long_wavelengths": 0.071, "birefringence_at_589_nm": 0.172, "abbe_number": null, "onset_of_direct_absorption_at_1_per_μm_eV": 1.83, "onset_above_band_gap_eV": 0.01, "onset_of_direct_absorption_at_10_per_μm_eV": 2.87, "direct_absorption_at_589_nm_per_μm": 3.8, "efficiency_of_an_ideal_solar_cell_0.5_μm_thick_by_direct_absorption_percent": 25.8}, "structure": {"cell": {"a": 6.429, "b": 10.533, "c": 12.975}, "sites": [["Rb", "8i", 0, 0, 0.3444], ["Pd", "4a", 0, 0, 0], ["Pt", "8e", 0.25, 0.25, 0], ["S", "16m", 0, 0.1723, 0.1163]], "relaxed_in": "r²SCAN+rVV10", "starting_structure": "a calculated one from the Open Quantum Materials Database"}, "ground_state": {"method": "r²SCAN+rVV10", "program": "dft", "energy_above_hull_meV_per_atom": 5, "magnetic_order": "none"}, "notes_on_the_results": {"notes": ["Every transition is moved up by 0.82 eV, which makes the least direct gap 1.82 eV, as in HSE06. That is also its band gap.", "The transition across r²SCAN+rVV10's least direct gap, at the zone-boundary point k = (0, 1, 1), is weak: its Kane energy 2|p|²/m is 0.52 eV, as a mean over polarisations (0.00 along a, 0.00 along b and 1.6 along c). The first transition at that point whose mean Kane energy is 1 eV or more lies 1.00 eV higher.", "Some polarisation reaches 1 per μm at 1.82 eV, and at 2.88 eV all of them do, a spread of 1.05 eV. By axis, it is first reached at 2.88 eV along a, 2.09 eV along b and 1.82 eV along c.", "Up to 9 eV, the mean ε₂, smoothed by 0.1 eV, has peaks of 7.3 at 3.6 eV, 8.0 at 4.0 eV, 5.9 at 6.2 eV and 4.8 at 8.3 eV.", "Light of 589 nm lies above the direct gap, so the index there is the real part of a complex one, which we haven't tested and which can change fast with the wavelength. The mean index rises by 0.0155 from 656 to 486 nm, for an Abbe number of 116.1, which doesn't count, since the crystal absorbs at or near those wavelengths.", "Sunlight (AM1.5G) offers 19.0 mA/cm² above the band gap of 1.82 eV, of which a film 500 nm thick on a mirror, with no reflection at its front, absorbs 18.4. With only the radiative loss of a perfect absorber with that gap, a film's efficiency would be 25.8%.", "Spin–orbit coupling, which is left out, narrows the least direct gap by 0.05 eV, and may move the onsets by as much.", "The remaining notes are on the crystal's structure and ground state.", "At its size, the gap in r²SCAN+rVV10 is typically 20 to 40% too narrow, by our tests, and can be under half the real one."]}, "run_times": {"this_property": ["HSE06 single point with band energies (9 atoms, 105 k-points, bands at 5 k-points): 31 s on 16 vCPUs (Intel Xeon).", "r²SCAN+rVV10 single point with independent-particle optics (9 atoms, 189 k-points, 104 bands, k·p interpolation between the k-points): 95 s on 4 vCPUs (Intel Xeon).", "r²SCAN+rVV10 single point with independent-particle optics (9 atoms, 189 k-points, 1 k-point for the optics, 29 empty bands): 52 s on 4 vCPUs (Intel Xeon).", "Together these used 18 vCPU-minutes."]}}